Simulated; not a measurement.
{"property": "binding energies and charge levels of a defect pair", "host": "quartz-type GeO₂", "formula": "GeO2", "space_group": "P3_121", "defect": "Hf on a site of Ge next to P on a site of Ge", "symbol": "Hf_Ge–P_Ge", "method": "The defects' values and the gaps are calculated by DFT, and not measured. The main ones are the hybrid HSE06's, with PBE0's and r²SCAN's beside them where those were obtained. The program is the DFT code, a plane-wave PAW code, at 420 eV, with one mean-value k-point in each supercell. In every functional the cell is held at r²SCAN's lattice, and the host's sites and the distances between them are r²SCAN's. At each charge r²SCAN relaxed many starts in the small cell (sites, bonds made or broken, spins and random moves), and the best of those in the main cell. HSE06 then relaxed the best few at the charges that might be stable, with further starts where a carrier might settle on one atom. PBE0, whose gap is wider, relaxed HSE06's lowest states again. Charged cells have Kumagai and Oba's correction (Phys. Rev. B 89, 195205), by our own code, with the static permittivity. Band edges are the perfect crystal's in the same functional, a hybrid's from a coarse mesh plus r²SCAN's change to a fine one, and they aren't shifted to the measured gap. As a check of the size, r²SCAN's lowest structures were relaxed again in the large cell. There is no spin–orbit coupling, dispersion term or vibrational energy. Each run's spin is collinear and fixed. Open shells with no net spin were tried only on dangling bonds in a covalent crystal, or where some moments had turned over by themselves. Holes on separate anions were mostly tried only with parallel spins, so their net spin is undecided.", "known_error": "Against 60 measured levels of pairs, most of them in Si and none a deep one in an oxide, this method's HSE06 missed by 0.09 eV on average and by at most 0.42, so close levels or spins may be in the wrong order, and 14 of the 60 came out metastable or at or beyond a band's edge. Against 18 measured binding energies HSE06 missed by 0.21 eV on average and by at most 0.74, nearly always binding too strongly. Other functionals' values weren't checked against measurements. Levels in wide-gap oxides and nitrides are probably less sure, since they move with the share of exact exchange. The large cell moved about 95% of r²SCAN's levels and bindings by 0.09 eV or less, though it tends to move a layered host's further. Searching 61 defects again, with three times the random moves, found a lower state in HSE06 for 5 of them, by 0.2 to 0.5 eV, and at 7 of 183 stable charges.", "definitions": "The two parts are nearest neighbours of their kinds of site, and an interstitial lies beside its partner or on an atom beside it. A binding energy is the separate parts' energy less the pair's, so it's positive where they attract. At a fixed charge the parts share it in the cheapest way that their counted states allow, which may leave a hole (h⁺) or an electron (e⁻) to the crystal. At a given Fermi level each has its own stable charge, and electrons come and go at that level. A neutral defect is the lowest of its neutral state and its charged ones with their carriers given to the crystal, at the band's edge or self-trapped. Each charge has the lowest sites, shape and spin that were found for it, so a level may join states on unlike sites. Levels are thermodynamic. Stable charges, structures and unlabelled values are HSE06's. A level at or just beyond an edge is of a localised state, and may lie inside the real gap, above all where HSE06's is too narrow. Another functional's values are for the same charges, from its own valence band, and may lie outside its own gap. They're left out where no such state was obtained in it, or its lowest isn't counted. A state isn't counted if a carrier has over 30% of its weight spread on the far half of the atoms, so shallow, hydrogen-like levels are missing, and such a donor or acceptor shows as charged across the gap. Nor is one in which the host breaks down at an extreme charge, by joining its anions with more holes than the parts bring or by further atoms leaving their sites, though most that have a milder charge's shape do count, as do most pairs with v_O at +2. Such states weren't searched in full. A state's energy is its cell's less the perfect cell's, with its electrons exchanged at the valence band's top and no reservoir for its atoms. Its nearest atoms are in Å from its middle. An atom's moment is the spin in its share of the cell, which can be a neighbour's dangling bond's. A small v is a vacancy.", "notes_with_values_in_HSE06_unless_they_name_another_method": ["Some of these results are doubtful; see the notes after them."], "band_gap_eV": {"HSE06": 5.47, "PBE0": 6.21, "r2SCAN": 4.22}, "binding_energies": {"at_fixed_charge": [{"reaction": "Hf_Ge(0) + P_Ge(+1) → Hf_Ge–P_Ge(+1)", "binding_eV": {"HSE06": 0.36, "PBE0": 0.36, "r2SCAN": 0.35, "r2SCAN_in_the_large_cell": 0.33}}, {"reaction": "Hf_Ge(0) + P_Ge(-1) → Hf_Ge–P_Ge(-1)", "binding_eV": {"HSE06": 0.8, "PBE0": 0.81, "r2SCAN": 0.77, "r2SCAN_in_the_large_cell": 0.81}}], "by_fermi_level_in_HSE06": [{"fermi_level": "the host's own trapped hole's", "reaction": "Hf_Ge(+1) + P_Ge(+1) + e⁻ → Hf_Ge–P_Ge(+1)", "binding_eV": {"HSE06": 0.19}}, {"fermi_level": "mid-gap", "reaction": "Hf_Ge(0) + P_Ge(+1) → Hf_Ge–P_Ge(+1)", "binding_eV": {"HSE06": 0.36}}, {"fermi_level": "the conduction band's bottom", "reaction": "Hf_Ge(0) + P_Ge(-1) → Hf_Ge–P_Ge(-1)", "binding_eV": {"HSE06": 0.8}}], "between_neutral_defects_in_HSE06": {"binding_eV": {"HSE06": 0.36}, "with_their_carriers_in_the_crystal": ["Hf_Ge–P_Ge(+1)", "P_Ge(+1)"]}}, "stable_charges_in_HSE06": [1, -1], "charge_transition_levels": [{"transition": "(+1/-1)", "above_valence_band_eV": {"HSE06": 5.12, "PBE0": 5.51, "r2SCAN": 4.14, "r2SCAN_in_the_large_cell": 4.13}, "below_conduction_band_in_HSE06_eV": 0.35}], "levels_of_metastable_charges_between": [{"transition": "(0/-1)", "above_valence_band_eV": {"HSE06": 4.76, "r2SCAN": 3.84}, "below_conduction_band_in_HSE06_eV": 0.71}], "parts_alone": {"Hf_Ge": {"stable_charges_in_HSE06": [1, 0], "charge_transition_levels": [{"transition": "(+1/0)", "above_valence_band_eV": {"HSE06": 0.19, "PBE0": 0.59}, "below_conduction_band_in_HSE06_eV": 5.27}]}, "P_Ge": {"stable_charges_in_HSE06": [1, -1], "charge_transition_levels": [{"transition": "(+1/-1)", "above_valence_band_eV": {"HSE06": 5.34, "PBE0": 5.74, "r2SCAN": 4.36, "r2SCAN_in_the_large_cell": 4.37}, "below_conduction_band_in_HSE06_eV": 0.12}], "levels_of_metastable_charges_between": [{"transition": "(0/-1)", "above_valence_band_eV": {"HSE06": 4.22, "r2SCAN": 3.3}, "below_conduction_band_in_HSE06_eV": 1.24}]}}, "states": [{"method": "HSE06", "charge": 1, "stable_for_fermi_levels_eV": [0.0, 5.12], "net_spin_μB": 0, "structure": "One P lies on a 4-fold site of Ge, with 4 O at 1.51 to 1.54 Å. One Hf lies on a 4-fold site of Ge, with 4 O at 1.91 to 2.01 Å. Those two atoms are 3.29 Å apart.", "energy_eV": {"HSE06": -7896.288}, "of_which_Kumagai_Oba_correction_eV": 0.37, "nearest_atoms": ["P -1.31 0.23 0.97", "Hf 1.31 -0.23 -0.97", "O 0.12 0.44 0.50", "O -1.88 1.56 1.45", "O -1.35 -0.78 2.14", "O -2.09 -0.31 -0.24", "O 3.09 -0.43 -0.30", "O 0.65 -1.88 -1.70", "O 1.20 1.05 -2.39"], "next_state_found": {"method": "HSE06", "higher_by_eV": {"HSE06": 0.05}, "net_spin_μB": 0, "structure": "One P lies on a 4-fold site of Ge, with 4 O at 1.52 to 1.54 Å. One Hf lies on a 4-fold site of Ge, with 4 O at 1.91 to 2.01 Å. Those two atoms are 3.30 Å apart."}}, {"method": "HSE06", "charge": 0, "stable_for_fermi_levels_eV": null, "net_spin_μB": 1, "structure": "One P lies 0.44 Å from a 4-fold site of Ge, with 4 O at 1.52 to 1.56 Å. One Hf lies 0.36 Å from a 4-fold site of Ge, with 5 O at 1.93 to 2.23 Å. Those two atoms are 2.80 Å apart. Of the host's other atoms, these have drawn apart: Ge–O from 1.74 to 2.63 Å. Its largest moments, in μB, are 0.52 on Ge and 0.10 on O.", "energy_eV": {"HSE06": -7890.805}, "of_which_Kumagai_Oba_correction_eV": 0}, {"method": "HSE06", "charge": -1, "stable_for_fermi_levels_eV": [5.12, 5.47], "net_spin_μB": 0, "structure": "One O lies between the sites, with 1 P at 1.51 Å, 1 Hf at 2.12 Å, 5 O at 2.34 to 2.97 Å and 1 Ge at 2.78 Å. One P lies 0.61 Å from a 4-fold site of Ge, with 4 O at 1.51 to 1.56 Å. One Hf lies on a 4-fold site of Ge, with 5 O at 1.93 to 2.19 Å. A 2-fold site of O is empty, 1.26 Å from the O, 2.31 Å from the P and 3.16 Å from the Hf.", "energy_eV": {"HSE06": -7886.045}, "of_which_Kumagai_Oba_correction_eV": 0.118, "nearest_atoms": ["O -0.24 -0.27 -0.01", "P -0.07 0.55 1.25", "Hf 1.72 -0.05 -0.78", "Ge -2.84 -0.08 -0.95", "O 1.35 1.08 1.06", "O -1.08 1.71 1.46", "O -0.32 -0.37 2.49", "O 1.72 1.19 -2.26", "O 3.58 -0.24 -0.22", "O 1.41 -1.75 -1.70"], "next_state_found": {"method": "HSE06", "higher_by_eV": {"HSE06": 0.27}, "net_spin_μB": 0, "structure": "One O lies between the sites, with 1 P at 1.55 Å and 1 Ge at 1.80 Å. One O lies between the sites, with 1 P at 1.48 Å, 1 Hf at 2.14 Å, 7 O at 2.39 to 3.08 Å and 1 Ge at 2.97 Å. One P lies 0.78 Å from a 4-fold site of Ge, with 4 O at 1.48 to 1.56 Å. One Hf lies on a 4-fold site of Ge, with 5 O at 1.95 to 2.14 Å. A 2-fold site of O is empty, 1.69 Å from the O, 3.76 Å from the O and 2.47 Å from the P. A 2-fold site of O is empty, 1.18 Å from the O, 1.34 Å from the O and 1.35 Å from the P. The two empty sites are 2.79 Å apart."}}], "search": {"charges_tried": [-3, -2, -1, 0, 1], "r2SCAN_relaxations_in_the_small_cell": 265, "r2SCAN_relaxations_in_the_main_cell": 25, "HSE06_relaxations": 13}, "host_crystal": {"lattice": "relaxed in r²SCAN", "primitive_cell_Å": ["4.9865 0.0000 0.0000", "-2.4932 4.3184 0.0000", "0.0000 0.0000 5.6772"], "atoms_Å": ["Ge 2.2495 0.0000 1.8924", "Ge -1.1247 1.9481 3.7848", "Ge 1.3685 2.3703 0.0000", "O -1.2737 3.0090 2.4028", "O 0.5242 1.7109 4.2952", "O 0.7495 3.9169 0.5104", "O 3.2427 0.4015 3.2744", "O 1.2196 1.3094 1.3820", "O 3.0174 2.6075 5.1668"], "static_permittivity_in_r2SCAN_xx_yy_zz": [5.9, 5.9, 6.0], "supercells": {"small": {"atoms": 72, "nearest_image_Å": 10.3}, "main": {"atoms": 126, "nearest_image_Å": 12.4, "matrix": [[0, 1, -2], [2, -1, 0], [-3, -2, 0]], "k_point": [0.23, 0.353, -0.208]}, "large": {"atoms": 270, "nearest_image_Å": 16}}}, "notes_on_the_results": {"notes_with_values_in_HSE06_unless_they_name_another_method": ["Hf_Ge–P_Ge(-1) has more of the host's atoms off their sites than at +1, so its further carriers may be held by the rearranged host as much as by the defect.", "P_Ge(-1) has more of the host's atoms off their sites than at +1, so its further carriers may be held by the rearranged host as much as by the defect.", "In HSE06 the host traps a hole by itself, 0.03 eV from the band's edge, so a further one that a defect holds no more than 0.05 eV deeper isn't counted."]}, "run_times": ["search of many r²SCAN relaxations, four at a time, in the small cell, 8 runs (72 atoms): 804 to 1,992 s each on 16 vCPUs (AMD EPYC).", "r²SCAN relaxation, in the main cell, 26 runs: 32 to 378 s each on 8 vCPUs (AMD EPYC).", "HSE06 band edges, in the primitive cell (9 atoms): 16 s on 32 vCPUs (AMD EPYC).", "r²SCAN band edges, in the primitive cell, 2 runs (9 atoms): 5 to 15 s each on 32 vCPUs (AMD EPYC).", "HSE06 relaxation, in the main cell, 14 runs: 5 to 11 s each on one H100.", "r²SCAN relaxation, in the large cell, 3 runs: 4 to 7 s each on one H100.", "PBE0 relaxation, in the main cell, 3 runs: 5 to 6 s each on one H100.", "PBE0 band edges, in the primitive cell (9 atoms): 15 s on 32 vCPUs (AMD EPYC)."]}